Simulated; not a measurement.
{"formula": "ZnCr2O4", "space_group": "Fd-3m", "property": "the optical frequencies, with the atoms that move in each", "method": {"name": "lattice dynamics at Γ, starting from the crystal as relaxed in PBE", "program": "our DFT code", "run_in": "PBE", "as_run": ["Our DFT code calculated the vibrations at Γ by perturbation theory in PBE, for the relaxed crystal, in its magnetic order and averaged over that order's domains."], "in_general": "The harmonic frequencies at the zone centre of the primitive cell are calculated in the ground state's own method and magnetic order, for a metal or an insulator. They leave out the longitudinal shift, anharmonicity and the rest of the zone, so they can't show that a crystal is stable. Against 15 or more crystals' measurements, r²SCAN's and HSE06's highest frequency was typically 2 or 3% off, more if soft. Our DFT code gives the force constants, or VASP the forces on displaced atoms, from which our own scripts take them. The scripts impose the crystal's symmetry and the acoustic sum rule, and find the modes."}, "notes": ["Our DFT code calculated the vibrations at Γ by perturbation theory in PBE, for the relaxed crystal, in its magnetic order and averaged over that order's domains."], "values": {"lowest_optical_vibration_at_Γ_in_cm⁻¹": 166, "highest_vibration_at_Γ_without_the_longitudinal_shift_in_cm⁻¹": 645}, "structure": {"origin_choice": 2, "cell": {"a": 8.381}, "sites": [["Zn", "8a", 0.125, 0.125, 0.125], ["Cr", "16d", 0.5, 0.5, 0.5], ["O", "32e", 0.2615, 0.2615, 0.2615]], "relaxed_in": "PBE", "starting_structure": "a measured one from the Crystallography Open Database"}, "notes_on_the_results": {"notes": ["Optical vibrations at Γ in cm⁻¹, each with the element that has the largest share of its kinetic energy: 166 (×3, 53% Zn), 173 (×3, 95% Zn), 201 (×3, 80% Cr), 278 (×2, 98% Cr), 328 (×3, 67% Cr), 396 (91% Cr), 407 (×3, 100% O), 425 (×2, 100% O), 428 (×3, 80% O), 455 (×2, 98% O), 459 (×3, 66% O), 475 (×3, 97% O), 564 (×3, 99% O), 573 (×3, 78% O), 618 (91% O), 645 (100% O). In a polar crystal these are the transverse frequencies.", "Each element's frequency in cm⁻¹, if one of its atoms moved in every primitive cell, all in step, with the other atoms held, as a root mean square over sites and directions: Zn 196, Cr 318 and O 472. The root mean square of all the frequencies at Γ, with the three acoustic ones as zero, is 402 cm⁻¹."]}, "run_times": {"this_calculation": ["Our DFT code, PBE DFPT Γ-point phonons with their ground state (28 atoms, 64 k-points, spin-polarised): 13 min on 16 vCPUs (Intel Xeon)."]}}